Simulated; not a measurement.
{"formula": "Rb2PbCeO4", "space_group": "P2/m", "property": "refractive index and optical absorption", "method": {"name": "r²SCAN by independent particles, moved to HSE06's gap, without excitons, local fields, phonons or spin–orbit coupling", "program": "dft", "known_error": "In our tests on 54 crystals with direct gaps over 1.2 eV, it missed the refractive index measured below the gap by 3% on average, while Abbe numbers were about a quarter too high, and absorption near the edge was often only half the measured."}, "notes": ["If p, d or f levels of Pb form a band edge, spin–orbit coupling mixes them, which can brighten a weak or forbidden transition, though not one that parity forbids, and can shrink the spread between polarisations. r²SCAN misplaces the f levels of Ce, so the transitions from or to them are unreliable.", "The onsets share the error of HSE06's gap. In our three tests on gaps that end in an empty f level, HSE06 without spin–orbit coupling lay 0 to 1.1 eV above the measured optical gap.", "Coordinates of k are in the reciprocal axes of the conventional cell.", "The remaining notes are on the crystal's structure and ground state.", "The gap in r²SCAN is typically 20 to 30% too narrow, by our tests."], "caution": "Some of these results are doubtful; see the notes after them.", "structure": {"cell": {"a": 6.38, "b": 3.656, "c": 6.831, "beta": 108.15}, "sites": [["Rb", "1a", 0, 0, 0], ["Rb", "1e", 0.5, 0.5, 0], ["Pb", "1f", 0, 0.5, 0.5], ["Ce", "1g", 0.5, 0, 0.5], ["O", "2m", 0.2731, 0, 0.6851], ["O", "2n", 0.2983, 0.5, 0.3163]], "relaxed_in": "r²SCAN", "starting_structure": "a calculated one from the Alexandria database"}, "values": {"refractive_index_at_long_wavelengths": 2.06, "electronic_permittivity": 4.24, "refractive_index_at_589_nm": 2.14, "refractive_index_at_589_nm_by_polarisation": {"nearly perpendicular to the ab plane": 2.01, "along b": 2.14, "at 10° from a": 2.25}, "birefringence_at_long_wavelengths": 0.206, "birefringence_at_589_nm": 0.242, "abbe_number": 18, "onset_of_direct_absorption_at_1_per_μm_eV": 3.3, "onset_above_band_gap_eV": 0.6, "onset_of_direct_absorption_at_10_per_μm_eV": 3.92, "direct_absorption_at_589_nm_per_μm": 0, "efficiency_of_an_ideal_solar_cell_0.5_μm_thick_by_direct_absorption_percent": 2.6}, "ground_state": {"method": "r²SCAN", "program": "dft", "energy_above_hull_meV_per_atom": 78, "magnetic_order": "none"}, "notes_on_the_results": {"notes": ["Every transition is moved up by 1.18 eV, which makes the least direct gap 2.86 eV, as in HSE06. The band gap in HSE06 is 2.70 eV, and without phonons nothing is absorbed between the two.", "The transition across r²SCAN's least direct gap, at the zone-boundary point k = (0, 0.5, 0.5), is forbidden or nearly so: its Kane energy 2|p|²/m is under 0.01 eV. The first transition at that point whose mean Kane energy is 1 eV or more lies 2.15 eV higher.", "Direct absorption that is under 1 per μm, but can still matter in a thick piece, begins at the least direct gap of 2.86 eV.", "Some polarisation reaches 1 per μm at 3.25 eV, and at 3.74 eV all of them do, a spread of 0.48 eV. The first polarisation lies along b and the last perpendicular to the ab plane, 90° apart.", "Up to 10 eV, the mean ε₂, smoothed by 0.1 eV, has peaks of 4.0 at 5.2 eV, 5.8 at 6.0 eV and 4.0 at 7.6 eV.", "Sunlight (AM1.5G) offers 4.0 mA/cm² above the band gap of 2.70 eV, of which a film 500 nm thick on a mirror, with no reflection at its front, absorbs 1.2 by direct transitions. With only the radiative loss of a perfect absorber with that gap, a film's efficiency would be 2.6%.", "Spin–orbit coupling, which is left out, narrows the least direct gap by 0.17 eV, and may move the onsets by as much. The Abbe number would be lower, with the edge so near to blue light."]}, "run_times": {"this_property": ["HSE06 single point with band energies (8 atoms, 72 k-points, bands at 4 k-points): 32 s on 16 vCPUs (Intel Xeon).", "r²SCAN single point with independent-particle optics (8 atoms, 120 k-points, 60-point k-mesh for the optics, 77 bands, k·p interpolation between the k-points): 43 s on 4 vCPUs (Intel Xeon).", "r²SCAN single point with independent-particle optics (8 atoms, 120 k-points, 1 k-point for the optics, 26 empty bands): 19 s on 4 vCPUs (Intel Xeon).", "Together these used 13 vCPU-minutes."]}}